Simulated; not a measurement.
{"formula": "Ca2CuO3", "space_group": "Immm", "property": "relaxed structure and ground state", "method": {"name": "r²SCAN+D3", "program": "dft", "in_general": "The crystal is relaxed with density functional theory in a plane-wave PAW code, using r²SCAN+D3, with spin. That is r²SCAN, a meta-GGA functional, with the D3(BJ) correction for dispersion forces. DFT starts from a learned potential's guess (PET-MAD or PET-OMat) where that lies near the starting structure, and from the starting structure too where the guess goes far. A few collinear magnetic orders are tried wherever a moment survives, and the relaxation keeps the starting symmetry unless such an order lowers it. All this is at 0 K, for perfectly ordered crystals, without zero-point energy, spin–orbit coupling or a Hubbard U. D3 adds an attraction between pairs of atoms, whose strength goes by their elements and their numbers of neighbours. It is used with Becke–Johnson damping and without its three-body term. D4 has one, but its pair terms differ too, since they depend on charges and have other fitted numbers. In the binding between layers, chains or molecules, that difference outweighed the triples in about half of 38 crystals that we compared. For some elements the pairs' strength can change abruptly with the number of neighbours, which put steps of up to 75 meV per atom in the energies of their measured crystals as we scaled the cells. Such steps turned up with Cr, Mn, Fe, Co, Ni, Ge, Mo, Tc, Ru, Pd, In, Sn, W, Re, Tl and Pb, though seldom with some of them."}, "structure": {"cell": {"a": 3.223, "b": 3.76, "c": 12.101}, "sites": [["Ca", "4i", 0, 0, 0.3503], ["Cu", "2a", 0, 0, 0], ["O", "2d", 0.5, 0, 0.5], ["O", "4i", 0, 0, 0.1605]], "relaxed_in": "r²SCAN+D3", "starting_structure": "a measured one from the Crystallography Open Database", "before_relaxation": {"space_group": "Immm", "cell": {"a": 3.259, "b": 3.779, "c": 12.239}, "sites": [["Ca", "4i", 0, 0, 0.35], ["Cu", "2a", 0, 0, 0], ["O", "2d", 0.5, 0, 0.5], ["O", "4i", 0, 0, 0.16]]}}, "values": {"volume_Å3_per_atom": 12.22, "density_g_per_cm3": 4.34, "formation_energy_eV_per_atom": -2.469, "band_gap_eV": 1.14, "least_direct_gap_eV": 1.35, "magnetic_order": "antiferromagnetic", "net_spin_moment_μB_per_formula_unit": 0.0, "largest_atomic_spin_moment_μB": 0.48}, "measured": ["Measured at an unlisted temperature: a = 3.259 Å, b = 3.779 Å and c = 12.239 Å (Teske and Müller-Buschbaum, Zeitschrift für anorganische und allgemeine Chemie, 1971; COD 2002257). The relaxed volume is 2.7% smaller. In the measured cell, the relaxed fractional coordinates put every atom within 0.01 Å of its measured place."], "notes_on_the_results": {"notes": ["Relaxed Ca₂CuO₃: space group Immm, 6 atoms in the primitive cell, 12.22 Å³ per atom, 4.34 g/cm³", "Neighbours: Ca has 7 O (1 at 2.30, 2 at 2.42 and 4 at 2.48 Å). Cu has 4 O (2 at 1.88 and 2 at 1.94 Å) [CuO₄ square]. O1 has 2 Cu at 1.88 Å (180° apart) and 4 Ca at 2.42 Å. O2 has 1 Cu at 1.94 Å and 5 Ca (1 at 2.30 and 4 at 2.48 Å). The shortest Ca–Cu distance is 3.07 Å, Ca–Ca 3.22 Å and Cu–Cu 3.22 Å.", "Formation energy: −2.469 eV per atom, from fcc Ca (space group Fm-3m), fcc Cu (space group Fm-3m) and O₂ molecules.", "Magnetism: antiferromagnetic, with no net moment. Spins are opposed in all of the Cu–Cu pairs at 3.22 Å and in all at 3.76 Å. The spins form alternating (110) layers, 2.4 Å apart. The pairs that O bridges at over 140° are Cu–O–Cu at 3.76 Å (180°), all opposed. The moments within atomic spheres, whose radii are about 0.4 of each atom's shortest bond and so grow with it, are Cu ±0.48, O2 ±0.08 μB.", "This is the lowest state found from nine collinear starts. On the structure relaxed from parallel spins, rougher runs with fewer k-points give the states these energies in meV per Cu, by the share of Cu–Cu pairs that are opposed: this order (all at 3.22 Å and all at 3.77 Å), −93; half at 3.22 Å and all at 3.77 Å, −92; none at 3.22 Å and all at 3.77 Å, −91; no moments, 0. With each relaxed and with the full k-points, this state lies 85 meV per Cu below the state without moments. In the list, the state at 0 is a metal.", "Band gap (r²SCAN+D3): 1.14 eV, indirect. The least direct gap is 1.35 eV. That is in the zone of the magnetic cell, which is twice as large as the crystal's primitive cell and folds its bands."]}, "run_times": {"this_calculation": ["r²SCAN+D3 single point, 12 runs: from 4 s (6 atoms, 243 k-points, light settings) to 10 s (12 atoms, 144 k-points, spin-polarised, light settings) on 4 vCPUs (AMD EPYC), summing to 75 s.", "r²SCAN+D3 single point, 2 runs (spin-polarised): 8 s (12 atoms, 288 k-points) and 16 s (24 atoms, 84 k-points, light settings) on 16 vCPUs.", "r²SCAN+D3 relaxation (6 atoms, 480 k-points, 6 steps): 8 s on 4 vCPUs (AMD EPYC).", "r²SCAN+D3 relaxation, 4 runs (spin-polarised, 6 steps): from 6 s (12 atoms, 60 k-points) to 8 s (6 atoms, 480 k-points) on 16 vCPUs, summing to 26 s.", "r²SCAN+D3 single point with band energies, 2 runs (12 atoms, 288 k-points, spin-polarised): 15 s (bands at 151 k-points) and 15 s (bands at 54 k-points) on 16 vCPUs.", "s-dftd3, D3 dispersion energies at several volumes (6 atoms): 1 s on 4 vCPUs (AMD EPYC).", "Together these used 27 vCPU-minutes."]}}